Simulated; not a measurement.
{"formula": "Ni6ZnAl", "space_group": "P4/mmm", "property": "orbital make-up of the electronic states", "method": {"name": "r²SCAN, with Löwdin's projections of the states", "program": "our DFT code", "known_error": "In our tests on 61 crystals, our DFT code and VASP agreed within 0.05 eV on a centre and 1 point on a share nine times in ten, but another choice of orbitals often changes a share by 10 to 60% of itself, and typically moves a centre by 0.1 eV, or by 0.3 for an early metal's d and 0.7 for a metal's p."}, "notes": ["Our DFT code projects the states on free atoms' orbitals, made orthogonal by Löwdin's method, and our own script averages over energy, so counts and shares are approximate.", "A shell's centre is the mean energy of the middle 80% of its filled states, over all its element's atoms, and its marks are the means around their 10% and 90% points. Its count includes its share of the bonds, so a formally empty shell has one too.", "In our tests against measurement (in arXiv:1505.05245 and arXiv:2007.11150), r²SCAN put the d states of Zn and Cd 1.6 to 3.2 eV too high.", "Energies are from the Fermi level, and states are counted down to −12 eV, or −17 for Zn 3d and Al 3p. A shell may have gaps between its marks, so its centre is a mean and needn't be a level. Weight in a distant band can pull a mark far out, and the centre too.", "Densities of states are of both spins, and are converged to about 5%, except beside narrow peaks and in dips. Those at the Fermi level are averaged over about 0.1 eV, so beside a steep edge they take in its tail.", "The rest of the states lies in shells that aren't named, such as most elements' outer s, or in no orbital, as between the atoms. Most metals' empty p shells aren't projected on, so their neighbours' counts and shares take in part of that weight.", "The remaining notes are on the crystal's structure and ground state.", "r²SCAN can give a metal moments that are too large, or that the real one lacks, and can choose the wrong order."], "structure": {"cell": {"a": 3.528, "c": 7.067}, "sites": [["Ni", "1a", 0, 0, 0], ["Ni", "1b", 0, 0, 0.5], ["Ni", "4i", 0, 0.5, 0.2511], ["Zn", "1c", 0.5, 0.5, 0], ["Al", "1d", 0.5, 0.5, 0.5]], "relaxed_in": "r²SCAN", "starting_structure": "a calculated one from the Alexandria database"}, "values": {"filled_shells": {"Ni 3d": {"electrons_per_atom": 8.9, "centre_eV": -1.94, "lower_mark_eV": -3.8, "upper_mark_eV": -0.6}, "Zn 3d": {"electrons_per_atom": 10.0, "centre_eV": -7.22, "lower_mark_eV": -7.4, "upper_mark_eV": -6.4}, "Al 3p": {"electrons_per_atom": 2.5, "centre_eV": -4.3, "lower_mark_eV": -7.4, "upper_mark_eV": -1.7}}, "states_at_the_fermi_level_per_eV_per_atom": 0.57, "mean_states_per_eV_per_atom_in_ranges_from_the_fermi_level": {"−1.5 to 0 eV": 1.99, "−0.3 to 0 eV": 0.72, "0 to 0.3 eV": 0.58, "0 to 1.5 eV": 0.42}, "shares_at_the_fermi_level_percent": {"Ni 3d": 78, "Al 3p": 3, "Zn 3d": 1, "the rest": 19}, "states_at_the_fermi_level_per_eV_per_atom_of_its_element": {"Ni 3d": 0.59, "Zn 3d": 0.023, "Al 3p": 0.14}}, "ground_state": {"method": "r²SCAN", "program": "our DFT code", "energy_above_hull_meV_per_atom": 11, "magnetic_order": "ferromagnetic"}, "notes_on_the_results": {"notes": ["Within 1.5 eV of the Fermi level the density of states, per eV and atom and averaged over about 0.1 eV, is highest (2.73) at −1.10 eV. It stays above half of that from −1.93 to −0.43 eV, which reaches beyond those 1.5 eV. Within 1.5 eV of the Fermi level it is lowest (0.25) at +1.15 eV."]}, "run_times": {"this_property": ["Our DFT code, r²SCAN single point with density of states (8 atoms, 500 k-points, 3,610-point k-mesh for the density of states, spin-polarised): 33 s on 16 vCPUs (AMD EPYC)."]}}